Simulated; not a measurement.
{"formula": "TiCu5", "space_group": "Cmmm", "property": "optical response and colour of a metal", "method": {"name": "r²SCAN", "program": "dft", "known_error": "In our tests on 21 metals, its reflectance near 633 nm missed the measured one by 4 percentage points in the median, but by 19 to 28 in copper, TiN and AuAl₂, and in an earlier test by 38 in VN."}, "notes": ["The spectrum is that of independent particles, without local fields or spin–orbit coupling. The free electrons' damping isn't calculated, but taken as 0.1 eV. The transitions between bands are smeared by 0.1 eV, and their lifetimes, which would smooth peaks and dips, are left out.", "A reflectance is a flat surface's at normal incidence, and the colour is that of its mirror reflection in daylight. They and ε are means over polarisations. The film is free-standing and has that mean ε, and the sunlight is AM1.5G. The sphere is far smaller than the wavelength, and a value for a range is a mean over photon energy. The dip is the lowest clear local minimum from 390 to 750 nm, and its place is only rough.", "r²SCAN puts the filled d bands of Cu too high, so any transitions from them begin too low, in a true metal by some tenths of an eV.", "The lowest plasmon is taken as the first energy at which ε₁ rises through zero with an ε₂ under 2, or under 5 if that zero is sharp. The strongest peak of energy loss can lie far higher. Over 8 eV ε₁ often grazes zero, so the plasmon can be many eV wide, and another zero could have counted. Its energy hasn't been tested against measurement."], "values": {"unscreened_plasma_energy_of_free_electrons_eV": 4.05, "least_unscreened_plasma_energy_over_polarisations_eV": 2.94, "polarisation_of_plasmon_and_onset": "along a", "lowest_plasmon_eV": 12.13, "interband_onset_eV": null, "reflectance_percent": {"450 nm": 60, "550 nm": 51, "633 nm": 49, "650 nm": 49}, "permittivity_at_633_nm": {"ε1": 9.9, "ε2": 21}, "dip_in_reflectance": {"wavelength_nm": 700, "reflectance_percent": 47}, "interband_ε2": {"0.5 eV": 67, "0.75 eV": 39, "1 eV": 27, "1.25 eV": 20, "1.5 eV": 16, "2 eV": 21, "3 eV": 29, "5 eV": 4.7}, "colour_CIELAB": {"L*": 77, "a*": 0, "b*": -8, "C*": 8}, "sunlight_absorbed_by_an_opaque_piece_percent": 42, "daylight_through_a_10_nm_film_percent": 18, "width_of_hyperbolic_range_eV": 0.0, "absorption_of_a_small_sphere_in_water_um2_per_um3": {"400 to 700 nm": 8.5, "700 to 1350 nm": 5.9}, "mean_interband_ε2_from_800_to_2500_nm": 30}, "structure": {"cell": {"a": 3.769, "b": 10.865, "c": 3.618}, "sites": [["Ti", "2a", 0, 0, 0], ["Cu", "2c", 0.5, 0, 0.5], ["Cu", "4i", 0, 0.3314, 0], ["Cu", "4j", 0, 0.1703, 0.5]], "relaxed_in": "r²SCAN", "starting_structure": "a calculated one from the Alexandria database"}, "ground_state": {"method": "r²SCAN", "program": "dft", "energy_above_hull_meV_per_atom": 92, "magnetic_order": "none"}, "notes_on_the_results": {"notes": ["The free electrons' plasma energy is 4.05 eV (5.0 along a, 2.9 along b and 3.9 along c). The plasmon is given for light polarised along a, where the crystal conducts best. That polarisation's ε₁ first rises through zero at 1.72 eV, but with an ε₂ of 12 that is too damped to count as a plasmon. The lowest zero that is sharp, or has little loss, is the plasmon at 12.13 eV.", "Up to 8 eV, the mean ε₂ of the transitions between bands has local peaks of 33 at 2.8 eV and 6.4 at 6.0 eV. For light polarised along a, the ε₂ of the transitions between bands is already over 1 at 0.3 eV, the lowest energy that is looked at, so no onset is given. A clear window, in which it stays under 1 just above the plasmon, is looked for only where the plasmon lies under 5 eV.", "At 633 nm, by axis, ε is 4.1 + 12i along a, 14 + 31i along b and 11 + 20i along c. Depending on the polarisation, it reflects 41% along a, 56% along b and 49% along c, a contrast of 15 points.", "Between 0.5 and 5 eV, a small sphere of it in water absorbs with its most prominent peak at 1.64 eV, where its cross-section for each volume is 9.1 μm² per μm³ and ε is −2.3 + 12i for the polarisation that absorbs most. By 5 eV that cross-section has risen further, to 114. The sphere's plasmon needs ε₁ near −3.5 and a small ε₂.", "From 0.64 eV to 1.71 eV, ε₁ is negative for one polarisation and positive for another, and that is the widest of several such stretches. But to count as hyperbolic it has to be larger in size than ε₂ in both, and no such range is 0.05 eV wide. Within that stretch it comes nearest at 1.37 eV, where ε is −12 + 15i along a, 16 + 21i along b and −1.8 + 19i along c.", "The remaining notes are on the crystal's structure and ground state.", "Another structure of this formula, one built by analogy with a form of ZrCu₅, in space group F-43m, lies 31 meV per atom below the crystal."]}, "run_times": {"this_property": ["r²SCAN single point with independent-particle optics (6 atoms, 768 k-points, 85 bands, k·p interpolation between the k-points): 1.9 min on 4 vCPUs (Intel Xeon)."]}}